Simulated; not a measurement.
{"formula": "UV3O10", "space_group": "P-1", "property": "magnetic ground state among collinear orders", "method": {"name": "r²SCAN+U (U = 1 eV on uranium and 1 eV on V)", "program": "dft", "known_error": "On oxides and halides with a U in our tests, it told rightly whether a magnet has a net moment or is an antiferromagnet in 158 of 184, missed measured ordered moments by 0.3 μB on average, and gave an order to 10 of 11 that really have none."}, "notes": ["The moments are spins alone, and a site's is that within a sphere whose radius is about 0.4 of its atom's shortest bond.", "A label such as V3 counts that element's sites, in the structure's order.", "The values with spin–orbit coupling rest on a further run, with no atom moved and the spins started along c. All the others leave it out.", "A U can give moments to a compound with one d electron that really has none, as it does the metal SrVO₃, and VO₂, whose ions really pair.", "With a U, an order of the d orbitals can distort a crystal far more than it really does."], "caution": "Some of these results are doubtful; see the notes after them.", "values": {"magnetic_order": "antiferromagnetic", "kind_of_order_is_decided_in_this_method": true, "net_moment_μB_per_formula_unit": 0.0, "site_moments_μB": {"V3": [0.7, -0.7], "O9": [0.04, -0.04]}, "with_spin_orbit": {"sizes_of_spin_moments_μB": {"V": {"from": 0.01, "to": 0.7}}}, "without_it_on_the_same_k_points": {"sizes_of_spin_moments_μB": {"V": {"from": 0.01, "to": 0.7}}}, "list_of_orders_from_another_structure_or_filling": [{"order": "spins opposed in all of the V–V pairs at 5.34 Å and none at 6.93 Å", "energy_meV_per_magnetic_atom": -10.8}, {"order": "the ground state's order (spins opposed in 3/4 of the V–V pairs at 5.34 Å and 2/3 at 6.93 Å)", "energy_meV_per_magnetic_atom": -7.9}, {"order": "spins opposed in half of the V–V pairs at 5.34 Å and none at 6.93 Å", "energy_meV_per_magnetic_atom": -6.2}, {"order": "spins opposed in half of the V–V pairs at 5.34 Å and 2/3 at 6.93 Å", "energy_meV_per_magnetic_atom": -4.1}, {"order": "parallel spins", "energy_meV_per_magnetic_atom": 0}]}, "structure": {"cell": {"a": 6.908, "b": 6.949, "c": 8.864, "alpha": 67.01, "beta": 79.17, "gamma": 60.44}, "sites": [["U", "2i", 0.2491, 0.3811, 0.2495], ["V", "2i", 0.2419, 0.1099, 0.8069], ["V", "2i", 0.2531, 0.6631, 0.6957], ["V", "2i", 0.2537, 0.8789, 0.2571], ["O", "2i", 0.0368, 0.1905, 0.2484], ["O", "2i", 0.0436, 0.7959, 0.2387], ["O", "2i", 0.1728, 0.4071, 0.755], ["O", "2i", 0.2413, 0.7628, 0.4929], ["O", "2i", 0.242, 0.2756, 0.4668], ["O", "2i", 0.2568, 0.9974, 0.0057], ["O", "2i", 0.2576, 0.4854, 0.0326], ["O", "2i", 0.3311, 0.8405, 0.7431], ["O", "2i", 0.4558, 0.9708, 0.2484], ["O", "2i", 0.4622, 0.5676, 0.2594]], "relaxed_in": "r²SCAN+U (U = 1 eV on uranium and 1 eV on V)", "starting_structure": "a calculated one from the Materials Project"}, "ground_state": {"method": "r²SCAN+U", "program": "dft", "energy_above_hull_meV_per_atom": 0}, "notes_on_the_results": {"notes": ["By their coarse meshes of k-points, the list's energies can be several meV off.", "The runs in the list of orders had another structure, spin state or filling of the orbitals than the ground state, so their energies don't measure the coupling of its spins.", "The crystal's relaxation began in space group Fddd with 28 atoms in the primitive cell, and didn't keep that symmetry.", "Spins are opposed in all of the V3–V3 pairs at 5.28 Å and in all at 5.39 Å. The spins form (111) layers 1.2 to 4.4 Å apart, two up and two down.", "This is the lowest state found from seven collinear starts. The list's distances and energies, per magnetic atom, are from rougher runs with fewer k-points, on the structure to which parallel spins first relaxed. With the two compared states relaxed and with the full k-points, this state lies 11.6 meV per magnetic atom below parallel spins. The order that is lowest in the list ends 0.2 meV per magnetic atom above this one. The list leaves out further states, from −1.9 up. The atoms that count as magnetic here are 1/3 of the V.", "Parallel spins gain 45 meV per magnetic atom by a distortion that changes the crystal's symmetry, to which an opposed order led, and the comparison allows for that.", "The electrons with a U may settle in several states, and this is the lowest that a search found in this cell. The orbitals with a U have less symmetry than the starting structure, and the atoms were free to follow."]}}